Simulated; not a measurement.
{"subject": "Segregation of Mo in place of Rh to the Σ5 (310)[001] symmetric tilt boundary of RhAl (CsCl type)", "series": ["Guests in place of Rh at the Σ5 (310)[001] symmetric tilt boundary of RhAl (CsCl type), in which the guest changes", "Mo in place of Rh at the grain boundaries of RhAl (CsCl type), in which the boundary changes"], "method": "Plane-wave PAW r²SCAN, at a cutoff of 450 eV, with no spin–orbit coupling, zero-point energy or entropy. The periodic cell has 156 sites and one guest for every 0.84 nm² of the boundary, 8.9 Å from its images. Its size is fixed, and its second boundary, whose atoms are held, is 12.7 Å away. The learned potential PET-MAD proposed forms at the boundary from 34 starts. r²SCAN relaxed 4 of those forms, mostly the likeliest to be lowest. The perfect crystal, in a cell of 128 sites, was searched likewise. Throughout, the perfect crystal included, the guest replaces one Rh atom. It may prefer another sort of site, which isn't compared here. A guest beside a vacancy wasn't tried, and a large one may lie lower there. Relaxations ran to 0.015 eV/Å, looser than the program's default, on 5 k-points with a Gaussian smearing of 0.25 eV. Each energy is a single point on 27 k-points, at a smearing of 0.15 eV, with a search for lower electronic states, extrapolated to no smearing. In those the program solves a few k-points and interpolates to the rest, which isn't its default, and the search's trials take a coarser mesh. The other cells' meshes are about as dense. The other methods are such single points on r²SCAN's lowest structures, scaled to their own volume of RhAl: PBEsol (360 eV, lengths × 0.9977) and RPBE (360 eV, lengths × 1.0142). Neighbours are an element's atoms up to 1.25 times as far as its nearest. A Bader charge is left out where the program warned that the basins are ill-defined. A segregation energy is a form's energy less that of the guest's lowest form in the perfect crystal, so a negative one means that the boundary binds it. Whether the guest would dissolve or precipitate isn't tested.", "known_errors": "In our tests on 6 cases in conducting compounds, twice the area moved the lowest segregation energy by 0.03 eV on average (3% of the mean size, and at most 0.05 eV), and the change in the work of separation by 0.02 eV on average (2% of the mean size, and at most 0.03 eV). Harder searches on other potentials found a form over 0.05 eV lower, in the bulk or at the boundary, in 1 of 20 random cases, and on the faces in 1 of 20. The wider cells were of NiAl, RuAl and TiN, the searches were in those, ZrN and TaN, and neither had a silicide or an antisite.", "lab_check": "Too few measurements could be compared to pass or fail our segregation energies in conducting compounds. Against the only one, a loosely measured free energy in NiAl, r²SCAN bound the guest too strongly, by 438% of the measured size.", "clean_boundary": {"method": "r²SCAN", "crystal": "CsCl type", "sigma": 5, "disorientation_deg": 36.87, "energy_J_m2": 1.503, "excess_volume_A": 0.47, "work_of_separation_J_m2": 3.5, "roomiest_hole_radius_A": 2.24, "roomiest_hole_radius_in_the_bulk_A": 1.67, "repeat_in_coincidence_cells": 1, "found_by": "A search of 1,000 trials on interatomic potentials, ranked by the learned PET-MAD, varied the grains' slide, the boundary's number of atoms and its repeat, at the crystal's composition. r²SCAN relaxed the lowest candidates, and this is the lowest of those that ended soundly, or the simplest that ties with it."}, "in_the_perfect_crystal": [{"form": "in place of Rh", "r²SCAN": {"site_without_the_guest": {"neighbours": "8 Al at a mean 2.58 Å and 6 Rh at a mean 2.98 Å", "Voronoi_volume_A3": 13.2}, "guest_to_neighbours_A": {"Al": [2.57, 2.57, 2.57, 2.57, 2.57, 2.57, 2.57, 2.57], "Rh": [3.04, 3.04, 3.04, 3.04, 3.04, 3.04]}, "guest_Voronoi_volume_A3": 13.2, "largest_move_of_the_host_A": 0.06, "guest_Bader_charge_e": -2.22, "guest_Hirshfeld_moment_muB": 0.0}, "PBEsol": {"guest_Hirshfeld_moment_muB": 0.0}, "RPBE": {"guest_Hirshfeld_moment_muB": 0.0}}], "at_the_boundary": [{"form": "in place of Rh, on the plane (the roomiest site)", "such_places_per_nm2": 3.56, "r²SCAN": {"site_without_the_guest": {"neighbours": "8 Al at a mean 2.66 Å and 6 Rh at a mean 3.14 Å", "Voronoi_volume_A3": 15.0}, "guest_to_neighbours_A": {"Al": [2.68, 2.68, 2.68, 2.68, 2.74, 2.74, 2.74, 2.74], "Rh": [3.01, 3.02, 3.02, 3.02, 3.24, 3.24]}, "guest_Voronoi_volume_A3": 15.6, "largest_move_of_the_host_A": 0.1, "guest_Hirshfeld_moment_muB": 0.0, "segregation_energy_eV": -0.56}, "PBEsol": {"guest_Hirshfeld_moment_muB": 0.0}, "RPBE": {"guest_Hirshfeld_moment_muB": 0.0}}, {"form": "in place of Rh, 1.3 Å from the plane", "such_places_per_nm2": 7.13, "r²SCAN": {"site_without_the_guest": {"neighbours": "6 Al at a mean 2.56 Å and 5 Rh at a mean 2.87 Å", "Voronoi_volume_A3": 14.3}, "guest_to_neighbours_A": {"Rh": [2.36], "Al": [2.61, 2.61, 2.7, 2.7, 2.7, 2.71]}, "guest_Voronoi_volume_A3": 15.3, "largest_move_of_the_host_A": 0.1, "guest_Bader_charge_e": -0.65, "guest_Hirshfeld_moment_muB": 0.0, "segregation_energy_eV": 0.11}}, {"form": "in place of Rh, 2.1 Å from the plane", "such_places_per_nm2": 7.13, "r²SCAN": {"site_without_the_guest": {"neighbours": "8 Al at a mean 2.61 Å and 5 Rh at a mean 2.98 Å", "Voronoi_volume_A3": 13.9}, "guest_to_neighbours_A": {"Al": [2.55, 2.55, 2.67, 2.67, 2.67, 2.68, 2.69, 2.69], "Rh": [2.9, 3.03, 3.03, 3.14, 3.21]}, "guest_Voronoi_volume_A3": 14.8, "largest_move_of_the_host_A": 0.11, "guest_Bader_charge_e": -1.64, "guest_Hirshfeld_moment_muB": 0.0, "segregation_energy_eV": 0.31}}, {"form": "in place of Rh, 3.1 Å from the plane (the tightest site)", "such_places_per_nm2": 7.13, "r²SCAN": {"site_without_the_guest": {"neighbours": "8 Al at a mean 2.58 Å and 6 Rh at a mean 3.01 Å", "Voronoi_volume_A3": 13.3}, "guest_to_neighbours_A": {"Al": [2.51, 2.51, 2.57, 2.57, 2.62, 2.62, 2.62, 2.62], "Rh": [2.94, 3.01, 3.01, 3.04, 3.12, 3.21]}, "guest_Voronoi_volume_A3": 13.5, "largest_move_of_the_host_A": 0.08, "guest_Hirshfeld_moment_muB": 0.0, "segregation_energy_eV": 0.35}}], "lowest_form": {"segregation_energy_eV": {"r²SCAN": -0.56, "PBEsol": -0.52, "RPBE": -0.45}, "agreement": "The methods agree on the sign. In r²SCAN, PBEsol and RPBE the boundary binds the guest. They span 0.11 eV, or 20% of the largest."}, "cohesion": {"method": "The cell is parted at a weak cut, though not the weakest, by 13 Å of vacuum, with a dipole correction, and relaxed. The change in the work of separation is the guest's energy on the faces less that in its lowest form at the boundary (Rice and Wang's measure), so a positive one strengthens it and a negative one embrittles it. This is ideal brittle parting, with no plasticity, and it matters only as far as the guest gathers there. r²SCAN relaxed 4 of the potential's forms on the faces.", "lab_check": "Too few measurements could be compared to pass or fail our changes to cohesion in conducting compounds. r²SCAN had the right sign for 0 of 2 guests that mechanical tests find to strengthen NiAl's boundaries, or for 2 of 2 with the guest left where the cut finds it. No other compound was checked.", "with_the_guest_in_its_lowest_form_on_or_just_under_either_face": {"form": "in place of Rh, 2.3 Å beneath the outermost plane of a face that ends in Al, though open to the vacuum", "r²SCAN": {"site_without_the_guest": {"neighbours": "6 Al at a mean 2.53 Å and 5 Rh at a mean 2.99 Å"}, "guest_off_that_site_A": 0.42, "guest_to_neighbours_A": {"Rh": [2.58, 2.99, 2.99], "Al": [2.61, 2.61, 2.67, 2.67, 2.8, 2.81]}, "largest_move_of_the_host_A": 0.12, "guest_Bader_charge_e": -0.63, "guest_Hirshfeld_moment_muB": 0.0, "change_in_work_function_eV": -0.05, "segregation_energy_eV": 0.27}, "PBEsol": {"guest_Hirshfeld_moment_muB": 0.0}, "RPBE": {"guest_Hirshfeld_moment_muB": 0.0}, "change_in_work_of_separation_eV_per_guest": {"r²SCAN": 0.83, "PBEsol": 0.82, "RPBE": 0.83}, "at_this_coverage": {"r²SCAN": {"J_m2": 0.16, "percent_of_the_clean_work": 4.5}}, "agreement": "The methods agree on the sign. In r²SCAN, PBEsol and RPBE it raises the work of this parting, which may not be the easiest. They span 0.01 eV, or 1% of the largest."}, "with_the_guest_left_where_that_cut_finds_it": {"form": "in place of Rh, 1.5 Å beneath the outermost plane of a face that ends in Rh, though open to the vacuum", "r²SCAN": {"site_without_the_guest": {"neighbours": "6 Al at a mean 2.50 Å and 4 Rh at a mean 2.96 Å"}, "guest_to_neighbours_A": {"Al": [2.58, 2.58, 2.59, 2.59, 2.68, 2.68], "Rh": [2.98, 2.98, 3.08, 3.11]}, "largest_move_of_the_host_A": 0.11, "guest_Bader_charge_e": -1.16, "guest_Hirshfeld_moment_muB": 1.22, "change_in_work_function_eV": 0.04, "segregation_energy_eV": 0.79}, "PBEsol": {"guest_Hirshfeld_moment_muB": 0.0}, "RPBE": {"guest_Hirshfeld_moment_muB": 0.77}, "change_in_work_of_separation_eV_per_guest": {"r²SCAN": 1.35, "PBEsol": 1.39, "RPBE": 1.28}, "at_this_coverage": {"r²SCAN": {"J_m2": 0.26, "percent_of_the_clean_work": 7.3}}, "agreement": "The methods agree on the sign. In r²SCAN, PBEsol and RPBE it raises the work of this parting, which isn't the easiest. They span 0.11 eV, or 8% of the largest."}}, "structure": {"about": "The lowest form at the boundary, relaxed in r²SCAN, in Å, from the guest outwards. The boundary is normal to z.", "cell": [[8.936, 0.0, 0.0], [0.0, 9.419, 0.0], [0.0, 0.0, 25.427]], "atoms": "Mo 0.00 0.00 0.00; Al 1.53 0.86 -2.03; Al -1.54 0.86 -2.03; Al -1.53 0.86 2.03; Al 1.53 0.86 2.03; Al -1.47 -1.92 1.29; Al 1.47 -1.93 -1.29; Al 1.47 -1.92 1.29; Al -1.47 -1.93 -1.29; Rh 0.00 2.72 1.31; Rh 0.00 2.72 -1.31; Rh 3.01 -0.21 0.00; Rh -3.01 -0.21 0.00; Rh 0.00 -1.01 -3.08; Rh 0.00 -1.00 3.08; Rh -2.98 2.78 1.28; Rh 2.98 2.78 -1.29; Rh 2.98 2.78 1.28; Rh -2.98 2.78 -1.29; Rh 0.00 -3.86 -2.07; Rh 0.00 -3.86 2.07; Rh 2.98 -1.01 -3.08; Rh -2.98 -1.01 3.08; Rh 2.99 -1.01 3.08; Rh -2.99 -1.01 -3.08; Rh 0.00 1.77 -4.05; Rh 0.00 1.77 4.05; Al 1.44 4.59 0.00; Al -1.45 4.59 0.00; Al 4.47 0.86 -1.94; Al -4.47 0.86 1.94; Al -1.48 3.67 3.05; Al 1.48 3.67 3.05; Al 1.48 3.67 -3.05; Al -1.49 3.67 -3.05; Al 4.47 -1.94 -1.30; Al -4.47 -1.94 1.30; Al 1.49 -2.95 -3.96; Al -1.49 -2.95 3.96; Al 1.49 -2.95 3.96; Al -1.49 -2.95 -3.96; Al 1.49 -0.10 -4.96; Al -1.49 -0.10 4.96; Al -1.49 -0.10 -4.96; Al 1.49 -0.10 4.96; Rh 2.97 -3.85 -2.06; Rh -2.97 -3.85 2.06; Rh -2.97 -3.85 -2.06; Rh 2.97 -3.85 2.06; Rh 2.98 1.76 -4.03; Rh -2.98 1.76 4.03; Rh -2.98 1.76 -4.03; Rh 2.98 1.76 4.03; Rh 0.00 -2.00 5.86; Rh 0.00 -2.00 -5.86; Al 4.47 4.61 0.00; Al -4.47 3.67 3.04; Al 4.47 3.67 -3.04; Al -1.49 2.69 5.88; Al 1.49 2.69 5.88; Al 1.49 2.70 -5.88; Al -1.49 2.69 -5.88; Al 4.47 -2.96 -3.96; Al -4.47 -2.96 3.96; Al 4.47 -0.10 -4.95; Al -4.47 -0.10 4.95; Rh 0.00 4.59 4.96; Rh 0.00 4.59 -4.96; Rh -2.98 -2.01 5.87; Rh 2.98 -2.01 -5.87; Rh 2.98 -2.01 5.87; Rh -2.98 -2.01 -5.87; Rh 0.00 0.80 -6.86; Rh 0.00 0.80 6.86; Rh 2.98 4.59 -4.95; Rh -2.98 4.59 4.95; Rh -2.98 4.59 -4.95; Rh 2.98 4.59 4.95; Rh 2.98 0.81 -6.86; Rh -2.98 0.81 -6.86; Rh -2.98 0.81 6.86; Rh 2.98 0.81 6.86; Al -4.47 2.70 5.88; Al 4.47 2.70 -5.88; Al -1.49 -1.11 7.77; Al 1.49 -1.10 -7.77; Al 1.49 -1.11 7.77; Al -1.49 -1.10 -7.77; Al -1.49 -3.89 6.84; Al 1.49 -3.89 6.84; Al 1.49 -3.89 -6.84; Al -1.49 -3.89 -6.84; Rh 0.00 3.63 7.76; Rh 0.00 3.63 -7.76; Al 4.47 -1.10 -7.77; Al -4.47 -1.11 7.77; Al -1.49 1.75 8.75; Al 1.49 1.75 8.75; Al 1.49 1.75 -8.75; Al -1.49 1.75 -8.75; Al 4.47 -3.89 -6.84; Al -4.47 -3.89 6.84; Rh -2.98 3.63 7.76; Rh 2.98 3.63 7.76; Rh 2.98 3.63 -7.76; Rh -2.98 3.63 -7.76; Rh 0.00 -2.95 8.69; Rh 0.00 -2.95 -8.69; Rh 2.98 -2.96 8.69; Rh -2.98 -2.96 8.69; Rh 2.98 -2.96 -8.70; Rh -2.98 -2.96 -8.69; Rh 0.00 -0.20 9.66; Rh 0.00 -0.20 -9.66; Al 4.47 1.75 8.75; Al 4.47 1.75 -8.75; Rh 2.98 -0.20 -9.66; Rh -2.98 -0.20 -9.66; Rh -2.98 -0.20 9.66; Rh 2.98 -0.20 9.66; Al -1.49 4.56 9.66; Al 1.49 4.56 9.66; Al -1.49 4.56 -9.66; Al 1.49 4.56 -9.66; Rh 0.00 2.66 10.64; Rh 0.00 2.66 -10.64; Al 1.49 -2.07 10.78; Al 1.49 -2.07 -10.78; Al -1.49 -2.07 10.78; Al -1.49 -2.07 -10.78; Rh 2.98 2.66 10.64; Rh -2.98 2.66 10.64; Rh 2.98 2.66 -10.64; Rh -2.98 2.66 -10.64; Al 1.49 0.76 11.41; Al -1.49 0.76 11.41; Al 1.49 0.76 -11.41; Al -1.49 0.76 -11.41; Al 4.47 4.56 9.66; Al 4.47 4.56 -9.66; Al 4.47 -2.07 10.78; Al 4.47 -2.07 -10.78; Rh 0.00 -3.98 11.42; Rh 0.00 -3.98 -11.42; Al 4.47 0.76 11.41; Al 4.47 0.76 -11.41; Rh 2.98 -3.98 11.42; Rh -2.98 -3.98 11.42; Rh 2.98 -3.98 -11.42; Rh -2.98 -3.98 -11.42; Rh 0.00 -0.95 12.71; Rh 2.98 -0.95 12.71; Rh -2.98 -0.95 12.71; Al 1.49 3.61 12.71; Al -1.49 3.61 12.71; Al 4.47 3.61 12.71"}, "run_times": ["relaxations with the learned potential PET-MAD, which propose the guest's sites, 3 runs (128 to 156 atoms): 59 to 157 s each on 16 vCPUs (AMD EPYC).", "r²SCAN relaxation, 8 runs (128 to 156 atoms): 104 to 469 s each on 8 vCPUs (AMD EPYC, AMD EPYC 9755, Intel Xeon).", "r²SCAN single point, with a search for lower electronic states, in the DFT code, 5 runs (128 to 156 atoms): 32 to 95 s each on one H100.", "r²SCAN single point, with a search for lower electronic states, in the DFT code, 6 runs (128 to 156 atoms): 660 to 1,532 s each on 16 vCPUs (AMD EPYC 9755, Intel Xeon).", "PBEsol stresses of the perfect crystal, for its lattice, in the DFT code (2 atoms): 10 s on 16 vCPUs (AMD EPYC).", "PBEsol single point, with a search for lower electronic states, in the DFT code, 5 runs (128 to 156 atoms): 21 to 54 s each on one H100.", "RPBE stresses of the perfect crystal, for its lattice, in the DFT code (2 atoms): 8 s on 16 vCPUs (AMD EPYC).", "RPBE single point, with a search for lower electronic states, in the DFT code, 4 runs (128 to 156 atoms): 29 to 43 s each on one H100.", "RPBE single point, with a search for lower electronic states, in the DFT code, 3 runs (128 to 156 atoms): 17 to 36 s each on one H200.", "PBEsol single point, with a search for lower electronic states, in the DFT code, 2 runs (156 atoms): 23 to 37 s each on one H200.", "r²SCAN relaxation (156 atoms): 18 s on one H200.", "r²SCAN relaxation, 6 runs (156 atoms): 14 to 27 s each on one H100.", "r²SCAN single point, with a search for lower electronic states, in the DFT code (156 atoms): 58 s on one H200."]}